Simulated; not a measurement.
{"formula": "CsH2AsO4", "space_group": "Fdd2", "property": "dielectric response", "method": {"name": "r²SCAN perturbation theory, at 0 K", "program": "dft"}, "notes": ["Any group that turns in the real crystal, and would add to the static permittivity, is held here in one orientation.", "The indices and the reflectance, at normal incidence, hold well below the gap and above the vibrations, and the polarisability is by Clausius and Mossotti's relation. A single permittivity is a mean over directions, and the single index and the reflectance follow from the mean electronic permittivity. The principal indices are listed lowest first, and the birefringence is their spread.", "Tensors have x along a and y in the plane of a and b, and a Born tensor is that of the atom at its site's listed position, with a row for each direction of the field. An element's sites are numbered in the structure's order.", "The listed frequencies are harmonic, at Γ and transverse, with each degenerate set given once. Stability away from Γ wasn't calculated.", "The static permittivity is for a cell that keeps its shape, so it leaves out any part from a piezoelectric strain.", "The remaining notes are on the crystal's structure and ground state.", "The gap in r²SCAN is typically 20 to 30% too narrow, by our tests."], "caution": "Some of these results are doubtful; see the notes after them.", "structure": {"cell": {"a": 11.192, "b": 11.605, "c": 7.887}, "sites": [["Cs", "8a", 0, 0, 0], ["H", "16b", 0.0716, 0.2091, 0.634], ["As", "8a", 0, 0, 0.5195], ["O", "16b", 0.0269, 0.3812, 0.1305], ["O", "16b", 0.1191, 0.0266, 0.3842]], "relaxed_in": "r²SCAN", "starting_structure": "a measured one, of the deuterated compound, from the Crystallography Open Database"}, "values": {"static_permittivity": 6.08, "electronic_permittivity": 2.41, "ionic_permittivity": 3.67, "refractive_index": 1.55, "principal_refractive_indices": [1.54, 1.549, 1.571], "birefringence": 0.031, "reflectance_below_the_gap": 0.047, "electronic_polarisability_Å3_per_formula_unit": 9.79, "static_permittivity_tensor": [[6.49, 0, 0], [0, 6.41, 0], [0, 0, 5.34]], "electronic_permittivity_tensor": [[2.4, 0, 0], [0, 2.47, 0], [0, 0, 2.37]], "born_charges_e": [{"site": "Cs", "mean": 1.33, "tensor": [[1.26, 0.03, 0], [0.11, 1.26, 0], [0, 0, 1.46]]}, {"site": "H", "mean": 0.84, "tensor": [[1.1, 0.95, 0.04], [0.9, 1.18, 0.07], [0.33, 0.38, 0.25]]}, {"site": "As", "mean": 3.06, "tensor": [[2.94, 0.19, 0], [-0.47, 3.03, 0], [0, 0, 3.21]]}, {"site": "O1", "mean": -1.54, "tensor": [[-1.36, -0.29, 0.04], [-0.1, -1.95, 0.36], [0.08, 0.5, -1.31]]}, {"site": "O2", "mean": -1.5, "tensor": [[-1.83, 0.34, 0.5], [0.45, -1.38, 0], [0.63, -0.13, -1.27]]}], "infrared_active_frequencies_cm-1": [56, 57, 58, 64, 81, 83, 91, 123, 134, 174, 207, 211, 272, 296, 339, 356, 356, 358, 433, 739, 742, 744, 824, 865, 872, 1007, 1008, 1015, 1273, 1280, 1286, 2529, 2534, 2537], "permittivity_that_each_adds": [0.05, 0.02, 0.27, 0.19, 0.4, 0.28, 0.51, 0.01, 0.17, 0.25, 0.15, 0.18, 0.18, 0.01, 0.46, 0.03, 0.03, 0.01, 0.01, 0.04, 0.04, 0.0, 0.03, 0.12, 0.0, 0.01, 0.02, 0.01, 0.01, 0.01, 0.0, 0.09, 0.08, 0.01], "other_optical_frequencies_cm-1": [59, 89, 171, 268, 339, 427, 723, 872, 991, 1279, 2686], "highest_polar_longitudinal_frequency_cm-1": 2663}, "measured": ["Measured on CsH2AsO4 (I-42d): refractive index 1.56 (single crystal, at 694 nm, in the basal plane, 293 K).", "Measured on CsH2AsO4 (I-42d): refractive index 1.57 (single crystal, in the basal plane).", "Measured on CsH2AsO4 (I-42d): refractive index 1.57 (single crystal, at 347 nm, along c, 293 K).", "Measured on CsH2AsO4 (I-42d): static permittivity 61 (single crystal, along a, unclamped).", "Measured on CsH2AsO4 (tetragonal, I-42d): static permittivity 34 (along c).", "Measured on CsH2AsO4 (I-42d): static permittivity 58 (single crystal, along a, clamped)."], "ground_state": {"method": "r²SCAN", "program": "dft", "energy_above_hull_meV_per_atom": 0, "magnetic_order": "none"}, "notes_on_the_results": {"notes": ["Of the 3.67 that the ions add to the mean permittivity, 0.51 comes from the vibration at 91 cm⁻¹ (kinetic energy 51% Cs, 24% As and 24% O), 0.46 from that at 339 cm⁻¹ (74% O and 23% As) and 0.40 from that at 81 cm⁻¹ (50% O, 30% Cs and 19% As). The lowest vibration that adds 0.1 or more is at 58 cm⁻¹ (52% O, 25% Cs and 22% As), and adds 0.27. The polar vibrations' mean frequency, weighted by what each adds and taken over inverse squares, is 106 cm⁻¹. That leaves out those under 58 cm⁻¹, which together add only 0.06.", "The lowest optical vibration's kinetic energy is 82% Cs, and the highest one's 93% H.", "A proton lies in a short hydrogen bond, which harmonic vibrations describe poorly."], "on_the_method": {"known_error": "In our tests against measurements, in r²SCAN, electronic permittivities of main-group and closed-shell compounds were typically 4% too high (65 crystals), and static ones under 20 were 4% off (85, mostly measured at room temperature), but no tested crystal was molecular or hydrogen-bonded."}}, "run_times": {"this_property": ["r²SCAN DFPT Γ-point phonons, permittivity and Born charges with their ground state (16 atoms, 32 k-points, further k-points of its own for the field's response): 19 s on 16 vCPUs (AMD EPYC)."]}}